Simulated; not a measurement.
{"formula": "AgAu2Bi2", "space_group": "P4/mbm", "property": "optical response and colour of a metal", "method": {"name": "r²SCAN", "program": "dft", "known_error": "In our tests on 21 metals, its reflectance near 633 nm missed the measured one by 4 percentage points in the median, but by 19 to 28 in copper, TiN and AuAl₂, and in an earlier test by 38 in VN."}, "notes": ["The spectrum is that of independent particles, without local fields or spin–orbit coupling. The free electrons' damping isn't calculated, but taken as 0.1 eV. The transitions between bands are smeared by 0.1 eV, and their lifetimes, which would smooth peaks and dips, are left out.", "A reflectance is a flat surface's at normal incidence, and the colour is that of its mirror reflection in daylight. They and ε are means over polarisations. The film is free-standing and has that mean ε, and the sunlight is AM1.5G. The sphere is far smaller than the wavelength, and a value for a range is a mean over photon energy. The dip is the lowest clear local minimum from 390 to 750 nm, and its place is only rough.", "r²SCAN puts the filled d bands of Ag and Au too high, so any transitions from them begin too low, in a true metal by some tenths of an eV.", "The lowest plasmon is taken as the first energy at which ε₁ rises through zero with an ε₂ under 2, or under 5 if that zero is sharp. The strongest peak of energy loss can lie far higher. Over 8 eV ε₁ often grazes zero, so the plasmon can be many eV wide, and another zero could have counted. Its energy hasn't been tested against measurement."], "values": {"unscreened_plasma_energy_of_free_electrons_eV": 5.84, "least_unscreened_plasma_energy_over_polarisations_eV": 5.48, "polarisation_of_plasmon_and_onset": "along c", "lowest_plasmon_eV": 11.01, "interband_onset_eV": null, "reflectance_percent": {"450 nm": 63, "550 nm": 68, "633 nm": 67, "650 nm": 67}, "permittivity_at_633_nm": {"ε1": -12, "ε2": 27}, "dip_in_reflectance": {"wavelength_nm": 440, "reflectance_percent": 62}, "interband_ε2": {"0.5 eV": 64, "0.75 eV": 55, "1 eV": 47, "1.25 eV": 37, "1.5 eV": 34, "2 eV": 26, "3 eV": 15, "5 eV": 5.5}, "plasmonic_quality_−ε1/ε2_at_633_nm": 0.45, "colour_CIELAB": {"L*": 86, "a*": -1, "b*": 4, "C*": 4}, "sunlight_absorbed_by_an_opaque_piece_percent": 30, "daylight_through_a_10_nm_film_percent": 18, "width_of_hyperbolic_range_eV": 0.0, "absorption_of_a_small_sphere_in_water_um2_per_um3": {"400 to 700 nm": 12, "700 to 1350 nm": 3.6}, "mean_interband_ε2_from_800_to_2500_nm": 46}, "structure": {"cell": {"a": 7.373, "c": 4.288}, "sites": [["Ag", "2a", 0, 0, 0], ["Au", "4g", 0.1379, 0.6379, 0], ["Bi", "4h", 0.3309, 0.8309, 0.5]], "relaxed_in": "r²SCAN", "starting_structure": "a calculated one from the Alexandria database"}, "ground_state": {"method": "r²SCAN", "program": "dft", "energy_above_hull_meV_per_atom": 119, "magnetic_order": "none"}, "notes_on_the_results": {"notes": ["The free electrons' plasma energy is 5.84 eV (5.5 across c and 6.5 along c). The plasmon is given for light polarised along c, where the crystal conducts best. With the transitions between bands, the lowest plasmon lies at 11.01 eV, where that polarisation's ε₁ rises through zero and ε₂, with the free electrons' part, is 0.92.", "For light polarised along c, the ε₂ of the transitions between bands is already over 1 at 0.3 eV, the lowest energy that is looked at, so no onset is given. A clear window, in which it stays under 1 just above the plasmon, is looked for only where the plasmon lies under 5 eV.", "At 633 nm, depending on the polarisation, it reflects 64% across c and 74% along c, a contrast of 10 points.", "The absorption of a small sphere of it in water has no strong, clear peak between 0.5 and 5 eV, but rises to 96 μm² per μm³ by 5 eV. The sphere's plasmon needs ε₁ near −3.5 and a small ε₂."]}, "run_times": {"this_property": ["r²SCAN single point with independent-particle optics (10 atoms, 250 k-points, 155 bands, k·p interpolation between the k-points): 4.0 min on 4 vCPUs (Intel Xeon)."]}}